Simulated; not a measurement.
{"material": "W(110) on Ta-ended TaN(10−11) (tungsten carbide structure)", "family": "metal films on conducting carbides and nitrides", "design": {"metal": "W(110)", "substrate": "theta-TaN(10-11):Ta"}, "interface": "W(110) on Ta-ended TaN(10−11) (tungsten carbide structure)", "metal_structure": "bcc", "model": "A clean film on a clean face, at 0 K. It is strained to a common cell with at least six of its atoms to a layer, and never to a smaller one or a multiple of that, even where the two lattices match, so it usually meets the face at many different sites. The work of adhesion is the work to part them, or twice the metal's surface energy if that is less. The contact angle follows from it by the Young–Dupré equation.", "method": "r²SCAN+rVV10 with PAW at 450 eV, in the DFT code. The learned potential PET-MAD searched for the face's reconstruction and the film's placing, and DFT relaxed the lowest that it found, with the ceramic's lower half held and the film's outer layers rigid. There is no dipole correction. Each material's crystal and surface energy, and an insulator's band edges, were calculated once beforehand, and aren't among this design's timed runs.", "check_against_measurements": {"summary": "The work of adhesion was compared with published wetting, mostly read at second hand (Samsonov 1980, Xiao 1996, Nicholas 1998, Frage 2002, and others). Nearly all is of liquid drops, whose works were divided by 0.78, the median ratio of the liquids' measured tensions to the calculated surface energies. Only six pairs on these crystals were scored, too few for a verdict. Changes between Ag, Cu, Co and Ni on TiN were 0.89 J/m² off, against 1.68 for predicting none. The one change of substrate was 2.7 J/m² off, against a single doubtful angle for Co on ZrN, so the least change is supported only for a change of metal. On TiN and TiC, Ag, Cu, Co and Sn came out 0.5 to 1.2 J/m² too high. Pairs that reacted in the laboratory or were disputed were left out, though some are allowed here, such as Co on TiC. The angle was not scored, and the height is unchecked. Those six are all on the rock salt structure. Two that were found later, Cu on Mo₂C and Ag on Ti₂SnC, were missed by 0.1 and 0.2 J/m². The second was calculated to wet fully, so its value is just twice silver's surface energy. The other structures are unchecked, as are films of Sb, Bi and compounds.", "properties": {"work of adhesion": {"bar": "missed, with an error in a change of 1.30 J/m² where at most 0.45 was allowed, on 4 independent changes where 8 were needed", "least_change_taken_as_resolved": "1.5 J/m²"}}}, "warnings": ["This face's ending names its highest atoms, or an ionic crystal's highest cation, which needn't make up its whole outer plane."], "caution": "Some of these results are doubtful; see the notes after them.", "work_of_adhesion_J_per_m2": 5.33, "work_to_part_J_per_m2": 5.33, "work_to_part_before_sides_relax_J_per_m2": 5.69, "work_to_part_by_PET_MAD_J_per_m2": 4.6, "given_back_as_sides_relax_J_per_m2": {"film": 0.21, "ceramic": 0.14}, "contact_angle_degrees": 69, "metal_surface_energy_J_per_m2": 3.91, "ceramic_surface_energy_mean_of_both_faces_J_per_m2": 3.71, "first_layer_above_highest_ceramic_atom_angstrom": 2.24, "first_layer_to_nearest_ceramic_atom": {"W–N": {"least_angstrom": 2.47, "mean_angstrom": 2.95, "film_atoms": 6, "film_atoms_near_the_least": 2, "near_means_within_angstrom": 0.35}, "W–Ta": {"least_angstrom": 2.67, "mean_angstrom": 2.78, "film_atoms": 6, "film_atoms_near_the_least": 6, "near_means_within_angstrom": 0.35}}, "in_the_top_angstrom_of_a_cell_of_the_bare_face": "1 Ta and 1 N", "area_angstrom2": 45.0, "film_principal_strains": [0.066, -0.0047], "angle_as_laid_between_film_shortest_in_plane_bond_and_face_shortest_repeat_degrees": 41.1, "k_mesh": [5, 3, 1], "crystals": ["TaN is indexed in P-6m2, with a = 2.930 Å, c = 2.880 Å, as DFT relaxed it. It started from the Crystallography Open Database's entry 1538016, which PET-MAD relaxed first."], "structure_relaxed_by_PET_MAD": {"cell_angstrom": [[-5.153, -2.737, 0.0], [6.127, -5.474, 0.0], [0.0, 0.0, 27.793]], "elements": ["N", "N", "N", "N", "Ta", "Ta", "Ta", "Ta", "N", "N", "N", "N", "Ta", "Ta", "Ta", "Ta", "N", "N", "N", "N", "Ta", "Ta", "Ta", "Ta", "N", "N", "N", "N", "Ta", "Ta", "Ta", "Ta", "N", "N", "N", "N", "Ta", "Ta", "Ta", "Ta", "W", "W", "W", "W", "W", "W", "W", "W", "W", "W", "W", "W", "W", "W", "W", "W", "W", "W", "W", "W", "W", "W", "W", "W"], "positions_angstrom": [[-0.085, -3.107, 5.5], [-4.193, -3.107, 5.5], [2.979, -5.844, 5.5], [-1.13, -5.844, 5.5], [2.152, -3.96, 5.764], [-1.956, -3.96, 5.764], [-0.912, -1.223, 5.764], [1.107, -6.698, 5.764], [1.076, -5.117, 7.324], [2.121, -2.38, 7.324], [-1.988, -2.38, 7.324], [5.184, -5.117, 7.324], [0.06, -3.16, 7.636], [-4.048, -3.16, 7.636], [3.124, -5.898, 7.636], [-0.984, -5.898, 7.636], [-0.939, -4.346, 9.235], [0.106, -1.608, 9.235], [2.125, -7.083, 9.235], [3.169, -4.346, 9.235], [1.124, -5.133, 9.563], [2.174, -2.404, 9.554], [-1.943, -2.395, 9.546], [5.223, -5.125, 9.555], [1.177, -3.6, 11.137], [-2.928, -3.585, 11.105], [4.232, -6.306, 11.124], [0.11, -6.317, 11.154], [-0.897, -4.363, 11.483], [0.156, -1.618, 11.434], [2.174, -7.098, 11.474], [3.211, -4.372, 11.533], [-0.821, -2.805, 12.907], [-4.899, -2.826, 12.902], [2.276, -5.631, 13.099], [-1.899, -5.563, 13.103], [1.146, -3.532, 13.439], [-2.91, -3.586, 13.37], [4.364, -6.323, 13.409], [0.178, -6.278, 13.457], [-2.157, -5.671, 15.582], [-4.297, -3.996, 15.729], [-0.189, -7.605, 15.78], [-4.808, -7.179, 15.819], [-6.822, -5.287, 15.68], [-2.776, -8.878, 15.56], [-2.483, -7.354, 17.832], [-4.51, -5.516, 17.88], [-6.603, -3.728, 17.874], [0.088, -6.002, 17.898], [-1.968, -4.164, 17.861], [-3.983, -2.326, 17.848], [-2.222, -5.76, 20.057], [-4.264, -3.935, 20.057], [-0.18, -7.585, 20.057], [-4.799, -7.129, 20.057], [-6.841, -5.304, 20.057], [-2.756, -8.954, 20.057], [-2.489, -7.357, 22.293], [-4.532, -5.532, 22.293], [-6.574, -3.707, 22.293], [0.087, -5.988, 22.293], [-1.955, -4.163, 22.293], [-3.998, -2.338, 22.293]]}, "structure_relaxed_by_DFT": {"cell_angstrom": [[-5.153, -2.737, 0.0], [6.127, -5.474, 0.0], [0.0, 0.0, 27.793]], "elements": ["N", "N", "N", "N", "Ta", "Ta", "Ta", "Ta", "N", "N", "N", "N", "Ta", "Ta", "Ta", "Ta", "N", "N", "N", "N", "Ta", "Ta", "Ta", "Ta", "N", "N", "N", "N", "Ta", "Ta", "Ta", "Ta", "N", "N", "N", "N", "Ta", "Ta", "Ta", "Ta", "W", "W", "W", "W", "W", "W", "W", "W", "W", "W", "W", "W", "W", "W", "W", "W", "W", "W", "W", "W", "W", "W", "W", "W"], "positions_angstrom": [[-0.085, -3.107, 5.5], [-4.193, -3.107, 5.5], [2.979, -5.844, 5.5], [-1.13, -5.844, 5.5], [2.152, -3.96, 5.764], [-1.956, -3.96, 5.764], [-0.912, -1.223, 5.764], [1.107, -6.698, 5.764], [1.076, -5.117, 7.324], [2.121, -2.38, 7.324], [-1.988, -2.38, 7.324], [5.184, -5.117, 7.324], [0.06, -3.16, 7.636], [-4.048, -3.16, 7.636], [3.124, -5.898, 7.636], [-0.984, -5.898, 7.636], [-0.939, -4.346, 9.235], [0.106, -1.608, 9.235], [2.125, -7.083, 9.235], [3.169, -4.346, 9.235], [1.12, -5.132, 9.561], [2.169, -2.402, 9.554], [-1.948, -2.393, 9.544], [5.221, -5.124, 9.55], [1.167, -3.596, 11.136], [-2.939, -3.579, 11.106], [4.234, -6.308, 11.116], [0.12, -6.319, 11.143], [-0.906, -4.361, 11.473], [0.153, -1.614, 11.435], [2.18, -7.092, 11.468], [3.211, -4.373, 11.51], [-0.846, -2.791, 12.929], [-4.913, -2.828, 12.886], [2.26, -5.615, 13.086], [-1.907, -5.564, 13.096], [1.137, -3.558, 13.403], [-2.918, -3.599, 13.359], [4.352, -6.31, 13.389], [0.159, -6.278, 13.42], [-2.15, -5.716, 15.545], [-4.288, -4.017, 15.695], [-0.168, -7.617, 15.755], [-4.796, -7.194, 15.788], [-6.816, -5.312, 15.643], [-2.75, -8.917, 15.513], [-2.473, -7.366, 17.78], [-4.502, -5.533, 17.829], [-6.586, -3.746, 17.826], [0.103, -6.018, 17.841], [-1.95, -4.181, 17.797], [-3.97, -2.339, 17.794], [-2.207, -5.774, 19.999], [-4.25, -3.949, 19.999], [-0.165, -7.599, 19.999], [-4.784, -7.143, 19.999], [-6.826, -5.318, 19.999], [-2.741, -8.968, 19.999], [-2.474, -7.371, 22.234], [-4.517, -5.546, 22.234], [-6.559, -3.721, 22.234], [0.102, -6.002, 22.234], [-1.94, -4.177, 22.234], [-3.982, -2.353, 22.234]]}, "notes_on_the_results": {"known_limit": "The work to part is the strained film's, while the metal's surface energy is the unstrained one. The contact angle, the cap on the work of adhesion and any interface energy therefore mix the two, and may be biased where the strain changes the film's area by over 5%, as it does in this cell. The size of that bias wasn't calculated. "}, "run_times": ["search of a film's placings with PET-MAD (64 atoms): 53 s on 16 vCPUs (Intel Xeon).", "r²SCAN+rVV10 relaxation of a slab, 5 runs (24 to 64 atoms): 29 to 256 s each on 16 vCPUs (AMD EPYC, Intel Xeon)."]}